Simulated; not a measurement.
{"material": "InBi on Ge(110)", "family": "metallic compounds on silicon and germanium", "design": {"semiconductor": "Ge", "face": "(110)", "contact": "InBi"}, "name": "InBi on Ge(110)", "semiconductor": "Ge", "semiconductor_face": "(110)", "contact": "InBi", "contact_structure": "relaxed from COD 9008957", "contact_space_group": "P4/nmm", "spin": "none, so any magnetic order is left out", "terminating_element": null, "segregated_element": null, "method": "Periodic cells of alternating semiconductor and contact, each with two interfaces and its own orientation of the contact, which takes the strain. The learned potential PET-MAD chose each cell's endings and arrangement. Our DFT code then relaxed all but the semiconductor's middle in r²SCAN (PAW, 480 eV). A barrier joins r²SCAN's Fermi level to the bulk's HSE06 band edges through the electrostatic potential in that middle, with spin–orbit coupling in the valence edge. It and the interface energy are means of the cell's two interfaces. The interface energy is against the bulk semiconductor and the strained contact, whose strain energy is the learned potential's, at the chemical potentials given, which are in the middle of any range that is left free, and against the pure element for any added atoms. That with no reservoir has each cell at the potentials that favour it least, of those that the two crystals allow. A relaxation has settled once its forces are under 0.12 eV/Å and the next step promises under 0.03 eV, or once they are under 0.35 eV/Å and two steps have gained under 0.03 eV.", "check_against_measurements": {"summary": "This method failed its comparison with measurements on such contacts. Against published barriers of 12 compound contacts on Si and Ge, half of them sputtered nitrides and most with one reading, it was 0.30 eV off (root mean square). The difference between two contacts was 0.36 eV off, which is worse than the 0.26 eV of predicting none, and had the right sign in only 7 of 18 pairs that differ by 0.2 eV or more. Three of the nitrides, including the worst miss, had an amorphous layer at the interface, which the calculation lacks, but it fails without them too. SiGe and interface energies are unchecked. So these values are this method's, and aren't known to be a real contact's.", "properties": {}}, "known_limit": "In the comparison with measurements, six of the seven contacts on Ge whose electron barriers were calculated under 0.35 eV measure 0.49 to 0.60 eV. So a low calculated electron barrier on Ge, or a high one for holes, is probably not a real contact's.", "notes": ["with one cell, the barrier is that of the arrangement found, and another search could give a different one", "every interface is clean and at 0 K; the search lets the outer 3 to 4 Å of each crystal mix, which for a reactive metal can take up most or all of the contact, as that may be only 11 Å thick", "the search is short and can miss the lowest arrangement, and the barriers have no image lowering or band bending", "the k-mesh is shifted to leave out the zone's centre, so states at a band's very edge aren't sampled; a negative barrier means that the Fermi level lies in the band, and its size is rough", "VASP supplied the band edges' small steps from the k-mesh to the true extrema, and the spin–orbit shift"], "caution": "Some of these results are doubtful; see the notes after them.", "electron_barrier_eV": 0.74, "hole_barrier_eV": -0.08, "hse06_band_gap_eV": 0.65, "interface_energy_J_per_m2": 0.56, "interface_energy_with_no_reservoir_J_per_m2": 0.58, "values_are": "means over the cells", "cells_without_a_result": 0, "barrier_standard_error_eV": 0.14, "barrier_standard_error_is": "from the 0.14 eV by which such a contact's cells usually scatter", "chemical_potentials_against_the_elements_eV": {"Ge": 0.0, "In": -0.03, "Bi": -0.03}, "cells": [{"contact_face": "(101)", "contact_strains_percent": [1.1, -3.8], "area_angstrom2": 68.3, "formula": "Bi12Ge84In17", "electron_barrier_eV": 0.74, "hole_barrier_eV": -0.08, "interface_energy_J_per_m2": 0.56, "k_mesh": [4, 4, 1], "largest_force_eV_per_angstrom": 0.051, "relaxation_settled": true, "thickest_mixed_layer_angstrom": 0.0, "contact_atoms": 29, "contact_atoms_over_3.6_angstrom_from_the_semiconductors": 20, "structure_from_the_learned_potential": {"lattice_angstrom": [[4.013, 5.676, 0.0], [-8.027, 5.676, 0.0], [-2.03, -0.394, 41.796]], "species": ["Bi", "In", "Bi", "Bi", "Bi", "In", "In", "In", "In", "Ge", "Ge", "Ge", "Ge", "Ge", "Ge", "Ge", "Ge", "Ge", "Ge", "Ge", "Ge", "Ge", "Ge", "Ge", "Ge", "Ge", "Ge", "Ge", "Ge", "Ge", "Ge", "Ge", "Ge", "Ge", "Ge", "Ge", "Ge", "Ge", "Ge", "Ge", "Ge", "Ge", "Ge", "Ge", "Ge", "Ge", "Ge", "Ge", "Ge", "Ge", "Ge", "Ge", "Ge", "Ge", "Ge", "Ge", "Ge", "Ge", "Ge", "Ge", "Ge", "Ge", "Ge", "Ge", "Ge", "Ge", "Ge", "Ge", "Ge", "Ge", "Ge", "Ge", "Ge", "Ge", "Ge", "Ge", "Ge", "Ge", "Ge", "Ge", "Ge", "Ge", "Ge", "Ge", "Ge", "Ge", "Ge", "Ge", "Ge", "Ge", "Ge", "Ge", "Ge", "In", "In", "In", "In", "Bi", "Bi", "Bi", "In", "In", "Bi", "In", "In", "Bi", "Bi", "Bi", "Bi", "In", "In", "In", "In"], "cartesian_positions_angstrom": [[-0.93, 6.108, -18.749], [1.996, 5.051, -18.386], [-4.075, 8.213, -18.449], [-0.094, 1.67, -18.004], [-3.954, 4.844, -18.197], [-1.645, 8.137, -16.635], [-0.177, 4.329, -16.363], [-5.12, 9.236, -15.805], [-2.987, 3.578, -15.616], [3.941, 5.664, -14.312], [-5.95, 7.079, -14.277], [-1.988, 7.135, -14.111], [-3.928, 5.611, -14.086], [1.935, 7.154, -14.093], [-0.012, 5.657, -14.012], [-4.044, 10.004, -12.162], [-5.99, 8.427, -12.142], [-2.01, 8.584, -12.11], [0.02, 4.187, -12.051], [-2.023, 2.815, -12.017], [-3.994, 4.302, -12.007], [-2.002, 7.124, -10.094], [-4.011, 11.336, -10.074], [-6.02, 7.098, -10.061], [-0.002, 5.66, -10.065], [2.01, 7.074, -10.024], [-4.008, 5.698, -10.008], [-6.024, 8.514, -8.042], [-1.999, 8.506, -8.047], [-4.008, 9.932, -8.046], [-2.006, 2.831, -8.026], [-0.006, 4.263, -8.036], [-4.007, 4.259, -8.021], [-2.007, 7.095, -6.02], [-6.02, 7.095, -6.02], [2.007, 7.095, -6.02], [-4.013, 5.676, -6.02], [-8.027, 5.676, -6.02], [0.0, 5.676, -6.02], [-4.013, 4.257, -4.013], [-4.013, 9.932, -4.013], [0.0, 4.257, -4.013], [-2.007, 8.514, -4.013], [-6.02, 8.514, -4.013], [-2.007, 2.838, -4.013], [-2.007, 7.095, -2.007], [-6.02, 7.095, -2.007], [2.007, 7.095, -2.007], [-4.013, 5.676, -2.007], [-8.027, 5.676, -2.007], [0.0, 5.676, -2.007], [-4.013, 4.257, 0.0], [-4.013, 9.932, 0.0], [0.0, 4.257, 0.0], [-2.007, 8.514, 0.0], [-6.02, 8.514, 0.0], [-2.007, 2.838, 0.0], [-2.007, 7.095, 2.007], [-6.02, 7.095, 2.007], [2.007, 7.095, 2.007], [-4.013, 5.676, 2.007], [-8.027, 5.676, 2.007], [0.0, 5.676, 2.007], [-4.013, 4.257, 4.013], [-4.013, 9.932, 4.013], [0.0, 4.257, 4.013], [-2.007, 8.514, 4.013], [-6.02, 8.514, 4.013], [-2.007, 2.838, 4.013], [-2.007, 7.095, 6.02], [-6.02, 7.095, 6.02], [2.007, 7.095, 6.02], [-4.013, 5.676, 6.02], [-8.027, 5.676, 6.02], [0.0, 5.676, 6.02], [-4.021, 4.242, 8.01], [2.008, 2.832, 8.047], [-1.998, 2.846, 8.013], [0.005, 4.269, 8.029], [-4.011, 9.942, 8.058], [-2.018, 8.493, 8.057], [-4.025, 5.62, 10.031], [-6.011, 7.074, 10.062], [-0.002, 0.006, 10.09], [-2.021, 7.081, 10.095], [-1.992, 1.471, 10.045], [0.008, 5.681, 10.043], [-4.049, 4.197, 12.048], [-6.021, 8.579, 12.019], [-4.002, 9.96, 12.141], [-2.08, 8.369, 12.245], [-1.995, 2.828, 12.123], [0.048, 4.37, 12.131], [-3.6, 6.199, 13.771], [1.17, 6.408, 13.621], [-1.101, 7.485, 15.09], [-3.998, 11.0, 14.638], [1.907, 1.935, 14.593], [-2.35, 4.513, 16.029], [-2.229, 9.729, 16.653], [-3.962, 7.273, 16.986], [0.552, 3.886, 16.614], [1.922, 6.515, 16.535], [-2.747, 4.709, 18.989], [1.057, 1.922, 18.73], [-0.332, 7.749, 19.278], [3.431, 5.062, 19.176], [-4.265, 7.125, 20.087], [-0.092, 4.291, 20.364], [-5.833, 4.529, 20.361], [-1.709, 1.816, 20.83], [-0.734, 7.676, 22.287], [3.323, 4.622, 22.276]]}, "structure_relaxed_in_r2scan": {"lattice_angstrom": [[4.013, 5.676, 0.0], [-8.027, 5.676, 0.0], [-1.962, -0.361, 41.764]], "species": ["Bi", "In", "Bi", "Bi", "Bi", "In", "In", "In", "In", "Ge", "Ge", "Ge", "Ge", "Ge", "Ge", "Ge", "Ge", "Ge", "Ge", "Ge", "Ge", "Ge", "Ge", "Ge", "Ge", "Ge", "Ge", "Ge", "Ge", "Ge", "Ge", "Ge", "Ge", "Ge", "Ge", "Ge", "Ge", "Ge", "Ge", "Ge", "Ge", "Ge", "Ge", "Ge", "Ge", "Ge", "Ge", "Ge", "Ge", "Ge", "Ge", "Ge", "Ge", "Ge", "Ge", "Ge", "Ge", "Ge", "Ge", "Ge", "Ge", "Ge", "Ge", "Ge", "Ge", "Ge", "Ge", "Ge", "Ge", "Ge", "Ge", "Ge", "Ge", "Ge", "Ge", "Ge", "Ge", "Ge", "Ge", "Ge", "Ge", "Ge", "Ge", "Ge", "Ge", "Ge", "Ge", "Ge", "Ge", "Ge", "Ge", "Ge", "Ge", "In", "In", "In", "In", "Bi", "Bi", "Bi", "In", "In", "Bi", "In", "In", "Bi", "Bi", "Bi", "Bi", "In", "In", "In", "In"], "cartesian_positions_angstrom": [[-0.916, 6.149, -18.743], [1.957, 5.008, -18.252], [-4.146, 8.184, -18.438], [-0.171, 1.66, -17.87], [-4.184, 4.907, -18.01], [-1.7, 8.158, -16.604], [-0.13, 4.348, -16.29], [-5.094, 9.198, -15.742], [-2.91, 3.571, -15.583], [3.96, 5.648, -14.283], [-5.943, 7.061, -14.238], [-1.986, 7.146, -14.07], [-3.91, 5.615, -14.075], [1.96, 7.126, -14.068], [-0.01, 5.684, -13.95], [-4.034, 9.993, -12.118], [-5.975, 8.438, -12.105], [-1.994, 8.598, -12.072], [0.024, 4.176, -12.013], [-2.015, 2.808, -11.998], [-3.977, 4.304, -11.997], [-1.993, 7.121, -10.078], [-4.007, 11.344, -10.057], [-6.008, 7.091, -10.048], [0.002, 5.662, -10.046], [2.011, 7.071, -10.008], [-3.995, 5.694, -10.0], [-6.02, 8.513, -8.038], [-1.993, 8.508, -8.04], [-4.002, 9.932, -8.04], [-2.005, 2.833, -8.019], [-0.001, 4.26, -8.027], [-4.002, 4.261, -8.015], [-2.007, 7.095, -6.02], [-6.02, 7.095, -6.02], [2.007, 7.095, -6.02], [-4.013, 5.676, -6.02], [-8.027, 5.676, -6.02], [0.0, 5.676, -6.02], [-4.013, 4.257, -4.013], [-4.013, 9.932, -4.013], [0.0, 4.257, -4.013], [-2.007, 8.514, -4.013], [-6.02, 8.514, -4.013], [-2.007, 2.838, -4.013], [-2.007, 7.095, -2.007], [-6.02, 7.095, -2.007], [2.007, 7.095, -2.007], [-4.013, 5.676, -2.007], [-8.027, 5.676, -2.007], [0.0, 5.676, -2.007], [-4.013, 4.257, 0.0], [-4.013, 9.932, 0.0], [0.0, 4.257, 0.0], [-2.007, 8.514, 0.0], [-6.02, 8.514, 0.0], [-2.007, 2.838, 0.0], [-2.007, 7.095, 2.007], [-6.02, 7.095, 2.007], [2.007, 7.095, 2.007], [-4.013, 5.676, 2.007], [-8.027, 5.676, 2.007], [0.0, 5.676, 2.007], [-4.013, 4.257, 4.013], [-4.013, 9.932, 4.013], [0.0, 4.257, 4.013], [-2.007, 8.514, 4.013], [-6.02, 8.514, 4.013], [-2.007, 2.838, 4.013], [-2.007, 7.095, 6.02], [-6.02, 7.095, 6.02], [2.007, 7.095, 6.02], [-4.013, 5.676, 6.02], [-8.027, 5.676, 6.02], [0.0, 5.676, 6.02], [-4.02, 4.228, 7.991], [2.007, 2.835, 8.031], [-1.998, 2.84, 8.014], [0.007, 4.265, 8.025], [-4.02, 9.946, 8.05], [-2.029, 8.506, 8.043], [-4.024, 5.624, 9.983], [-6.012, 7.065, 10.021], [-0.008, 0.014, 10.068], [-2.026, 7.067, 10.048], [-2.0, 1.473, 10.04], [0.007, 5.688, 10.024], [-4.054, 4.169, 11.987], [-6.03, 8.575, 11.952], [-4.027, 9.958, 12.108], [-2.093, 8.391, 12.173], [-1.992, 2.815, 12.15], [0.044, 4.364, 12.123], [-3.744, 6.191, 13.7], [1.141, 6.388, 13.651], [-1.256, 7.479, 14.865], [-3.984, 10.978, 14.613], [1.831, 2.008, 14.562], [-2.429, 4.532, 15.969], [-2.243, 9.639, 16.654], [-4.054, 7.172, 16.994], [0.522, 3.992, 16.641], [2.013, 6.601, 16.574], [-2.616, 4.763, 19.013], [1.242, 1.925, 18.652], [-0.276, 7.864, 19.209], [3.538, 5.075, 19.05], [-4.175, 7.028, 20.302], [-0.031, 4.159, 20.5], [-5.856, 4.506, 20.547], [-1.733, 1.744, 20.858], [-0.681, 7.798, 22.394], [3.27, 4.639, 22.219]]}}], "notes_on_the_results": {"notes": ["at hole barriers under 0.02 eV the Fermi level is inside r²SCAN's own valence band, whose holes may hold the barrier up"]}, "run_times": ["structure search with the learned potential PET-MAD (113 atoms): 562 s on 16 vCPUs (AMD EPYC).", "r²SCAN relaxation in our DFT code (113 atoms): 154 s on 16 vCPUs (AMD EPYC).", "r²SCAN single point in our DFT code (113 atoms): 542 s on 16 vCPUs (AMD EPYC)."]}